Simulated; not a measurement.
{"property": "capture of carriers at a defect's level", "host": "β-Ga₂O₃", "formula": "Ga2O3", "space_group": "C2/m", "defect": "S on a site of O next to a vacancy of Ga", "symbol": "S_O–v_Ga", "level": "(-2/-3)", "lies_on": "site 1 of Ga's 2 kinds (4 O at a mean 1.84 Å in the crystal) and site 1 of O's 3 kinds (3 Ga at a mean 1.91 Å in the crystal)", "series": ["Capture at the levels of S_O–v_Ga in β-Ga₂O₃", "Capture at the (-2/-3) level of S_O in β-Ga₂O₃, alone and with a neighbouring defect", "Capture at the (-2/-3) level of v_Ga in β-Ga₂O₃, alone and with a neighbouring defect"], "method": "Every value is calculated by DFT, and not measured, in our plane-wave PAW DFT code. Each is under its method's name: the screened hybrid HSE06; DD-r²SCAN, which is r²SCAN with a share of 1/ε∞ = 0.265 of unscreened exact exchange; the middle-range hybrid HISS; or plain r²SCAN, whose gap is too narrow. The cell has 170 sites, on r²SCAN's lattice, with one mean-value k-point and smooth cutoffs centred on 510 eV (HSE06 and HISS) and 540 eV (DD-r²SCAN and r²SCAN). Each charge's start came from a search of many sites, shapes and spins in r²SCAN and HSE06, on an earlier build. HSE06 relaxed those starts. To find two states that a downhill path joins, one charge's structure is then given the other charge and relaxed. Each method relaxed both states at those spins, and followed each along the line through the minima, with closed shells kept unpolarised. Lower electronic states were searched for at both minima's structures, and not at the other points. The points take a looser SCF tolerance than the default, which moved a test's energy by under 0.2 meV. Where the carrier leaves its orbital on the defect, the difference of the two curves is extended as a straight line. Levels have Kumagai and Oba's correction (Phys. Rev. B 89, 195205), and count from that method's own band edges. The ions beyond the cell are added, as a second vibration that a point charge displaces, to the relaxation energies, Huang–Rhys factors, light, barriers and cross-sections. Cross-sections follow Alkauskas, Yan and Van de Walle (Phys. Rev. B 90, 075202), on each method's anharmonic curves. All take HSE06's electron–phonon coupling with the bands within 26 meV of the edge, uncorrected for the cell's charge, and a point charge's Sommerfeld factor at HSE06's harmonic mean mass. That analysis is by our own code. There is no spin–orbit coupling, dispersion term, vibrational entropy or narrowing of the gap by vibrations.", "lab_check": {"result": "This kind missed most of the marks that were set before it was compared with measurements. Only its levels passed. The figures are HSE06's, mostly for Si, Ge and GaN, and no gate oxide or silicon nitride was checked.", "levels": "Passed in HSE06 and DD-r²SCAN, and missed in the other two. 55 of 57 were found, and missed by 0.13 eV on average (10% of the gap), and by up to 0.67. DD-r²SCAN's missed by 0.13, HISS's by 0.18 and r²SCAN's by 0.28. Differences within a host missed by 0.14 eV, which is 90% of their mean size, though those over 0.2 eV had the right sign in 93% of pairs. The only three in oxides (Ga₂O₃ and ZnO) were all about 0.4 eV too shallow (34 to 71% of their depth). HSE06's gaps of GaN and AlN are 8% too narrow, and the other hybrids' 5 to 16% too wide. Oxides' gaps may be further off.", "relaxation_energies": "Missed. 20 were too large by 0.17 eV on average (53% of the measured mean), as an offset and not a factor, and the other hybrids' were larger still. In GaN about 0.07 eV of that comes from how the measured ones are defined. Changes within a host were good to 28%, and those over 0.1 eV had the right sign in 96% of pairs. Ten phonon energies were 37% too low, largely as they leave out the ions beyond the cell.", "light": "Missed. All 16 energies were too low, by 0.45 eV on average (17%; DD-r²SCAN's missed by 12% and HISS's by 11%) and by up to 1.3 in ZnO, though changes over 0.2 eV within a host all had the right sign. Ten widths in GaN were within 11% on average, but their order was unreliable.", "cross_sections": "Missed badly. 30 of 44 got a value. The 16 that release under three times their relaxation energy were off by a median factor of 10, and by up to 10⁵. The other 14 were off by a median factor of about 6,000, and by up to 10¹⁰ or more, nearly all too low, as were all 7 at attractive centres.", "barriers": "Missed. The cross-sections' own had a value for only 11, which missed by 0.02 eV on average, or as much as their size. Of the 16 classical barriers on the curves, 8 were under 0.1 eV, and the rest were 0.12 to 2.3 eV. So a high barrier or a small cross-section here doesn't show that the real capture is slow."}, "known_error": "A random sample, of 69 levels of 25 defects, was repeated in HSE06 in a cell about twice as large, at one k-point. In gaps over 2 eV the levels moved by 0.3% of the gap on average, the relaxation energies by 1.5% of their mean and the barriers by 5% of theirs. In narrower gaps those were 1.3%, 7% and 27%, the last mostly in a few cases. Cross-sections typically moved under twofold, but at worst by over 10⁵ (in Ge). By the later, fuller set of those repeats, about one in nine distances between the minima, and one in seven Huang–Rhys factors, moved by 10% or more. Searching 26 crossings in all coordinates changed their barriers by about 20% of their mean, and lowered 5 by over 0.1 eV. In a small cell, VASP's HSE06 repeated 172 sums of the two relaxation energies to 0.3% of their mean in the wider gaps, and to 0.5% in the narrower. In one more it ended in another electronic state, and was 55% higher. A barrier that rests on an extended curve is rough. Searching 61 defects again, with three times the random moves, found a lower state at 7 of their 183 stable charges (4%).", "definitions": "Q is the mass-weighted distance along the straight line from the higher charge's minimum (x = 0) to the lower's (x = 1). A charge's relaxation energy is its energy at the other's structure above its own minimum. Its phonon energy is from the cell's curvature along Q about that minimum, and its Huang–Rhys factor counts the phonons in its relaxation. A barrier on the curves is the least classical energy at which the two states meet, with the carrier at its band's edge. Tunnelling or a crossing off the line can make a real activation energy far lower, and a repulsive centre's field adds to it. Marcus's is (released − λ)²/4λ, for the mean relaxation energy λ, where the two are within twofold. A capture is inverted if it releases more than the final charge's relaxation energy. Light's energies are vertical ones, between the level and that band's edge. They're given where they lie in the gap and both charges keep the carrier on the defect, and don't show that it glows. A width is at half height, for a Gaussian. It takes one vibration along the line for all those in the cell, and so is narrower than they would give wherever soft and stiff ones both take part. A cross-section is for direct capture by many phonons alone, into one final structure, and is the coefficient over √(3kT/m), with the density-of-states mass. It leaves out capture through excited or hydrogen-like states, other vibrations, Auger capture and light, so a real one can be far larger. The carrier is taken to be in its band, though many oxides trap holes by themselves. A host's atom between the sites, with an empty site beside it, has sometimes just swung aside by about 1 Å, with its bonds whole. A small v is a vacancy.", "notes_with_values_in_HSE06_unless_they_name_another_method": ["In this host HSE06 traps a hole with no defect, about 0.24 eV from its band's edge. So a defect binds one only by as much as its level is deeper than that.", "Some of these results are doubtful; see the notes after them."], "band_gap_eV": {"HSE06": 4.21, "DD-r²SCAN": 5.54, "HISS": 5.39, "r²SCAN": 3.02}, "level_above_valence_band_eV": {"HSE06": 2.95, "DD-r²SCAN": 3.71, "HISS": 3.63, "r²SCAN": 2.19}, "distance_between_the_minima_u½Å": {"HSE06": 2.55, "DD-r²SCAN": 2.41, "HISS": 2.38, "r²SCAN": 2.47}, "longest_move_of_an_atom_Å": {"HSE06": 0.23, "DD-r²SCAN": 0.2, "HISS": 0.19, "r²SCAN": 0.22}, "part_of_each_relaxation_energy_from_ions_beyond_the_cell_eV": 0.3, "states": [{"charge": -2, "net_spin_μB": 1, "structure_in_HSE06": "One Ga lies between the sites, with 6 O at 1.86 to 2.22 Å. One Ga lies between the sites, with 6 O at 1.94 to 2.03 Å. One S lies 0.39 Å from a 3-fold site of O, with 2 Ga at 2.31 Å and 5 O at 2.83 to 2.96 Å. A 4-fold site of Ga is empty, 2.08 Å from the Ga, 1.83 Å from the Ga and 5.12 Å from the S. A 4-fold site of Ga is empty, 4.73 Å from the Ga, 1.78 Å from the Ga and 1.51 Å from the S. A 4-fold site of Ga is empty, 1.54 Å from the Ga and 4.50 Å from the Ga.", "relaxation_energy_eV": {"HSE06": 1.0, "DD-r²SCAN": 1.03, "HISS": 1.05, "r²SCAN": 0.89}, "phonon_energy_meV": {"HSE06": 31, "DD-r²SCAN": 33, "HISS": 34, "r²SCAN": 30}, "Huang_Rhys_factor": {"HSE06": 27.0, "DD-r²SCAN": 26.0, "HISS": 26.0, "r²SCAN": 24.0}}, {"charge": -3, "net_spin_μB": 0, "structure_in_HSE06": "One Ga lies between the sites, with 6 O at 1.87 to 2.20 Å. One Ga lies between the sites, with 6 O at 1.92 to 2.06 Å. One S lies 0.40 Å from a 3-fold site of O, with 2 Ga at 2.23 Å. A 4-fold site of Ga is empty, 2.06 Å from the Ga, 1.88 Å from the Ga and 5.30 Å from the S. A 4-fold site of Ga is empty, 4.69 Å from the Ga, 1.72 Å from the Ga and 1.70 Å from the S. A 4-fold site of Ga is empty, 1.57 Å from the Ga and 4.54 Å from the Ga.", "relaxation_energy_eV": {"HSE06": 1.0, "DD-r²SCAN": 1.03, "HISS": 1.06, "r²SCAN": 0.93}, "phonon_energy_meV": {"HSE06": 30, "DD-r²SCAN": 33, "HISS": 34, "r²SCAN": 30}, "Huang_Rhys_factor": {"HSE06": 27.0, "DD-r²SCAN": 26.0, "HISS": 26.0, "r²SCAN": 25.0}}], "electron_capture": {"reaction": "S_O–v_Ga(-2) + e⁻ → S_O–v_Ga(-3)", "centre": "repulsive", "energy_released_eV": {"HSE06": 1.25, "DD-r²SCAN": 1.84, "HISS": 1.76, "r²SCAN": 0.83}, "barrier_on_the_curves_eV": {"HSE06": 0.02, "r²SCAN": 0.0}, "Marcus's_barrier_eV": {"HSE06": 0.02, "DD-r²SCAN": 0.16, "HISS": 0.12, "r²SCAN": 0.0}, "emitted_light_eV": {"HSE06": 0.25, "DD-r²SCAN": 0.8, "HISS": 0.7}, "its_width_at_0_K_eV": {"DD-r²SCAN": 0.51, "HISS": 0.52}, "absorbed_light_that_frees_the_carrier_eV": {"HSE06": 2.25, "DD-r²SCAN": 2.87, "HISS": 2.81, "r²SCAN": 1.73}, "direct_multiphonon_cross_section_at_300_K_cm²": {"HSE06": 3.2e-19, "DD-r²SCAN": 8.1e-21, "HISS": 2.1e-20, "r²SCAN": 3.8e-19}, "its_range_among_the_hybrids_in_decades": 1.6, "in_HSE06": {"coupling_eV_per_u½Å": 0.0066, "coupling_taken_at": "S_O–v_Ga(-3)", "Sommerfeld_factor_at_300_K": 0.0013, "coefficient_at_300_K_cm³_per_s": 7.1e-12, "cross_section_cm²": {"150 K": 4e-20, "450 K": 7.9e-19}, "its_activation_energy_near_300_K_eV": 0.07}}, "hole_capture": {"reaction": "S_O–v_Ga(-3) + h⁺ → S_O–v_Ga(-2)", "centre": "attractive", "energy_released_eV": {"HSE06": 2.95, "DD-r²SCAN": 3.71, "HISS": 3.63, "r²SCAN": 2.19}, "barrier_rests_on_an_extended_curve_in": "HSE06, DD-r²SCAN, HISS and r²SCAN", "Marcus's_barrier_eV": {"HSE06": 0.95, "DD-r²SCAN": 1.73, "HISS": 1.58, "r²SCAN": 0.45}, "emitted_light_eV": {"HSE06": 1.96, "DD-r²SCAN": 2.67, "HISS": 2.58, "r²SCAN": 1.3}, "its_width_at_0_K_eV": {"HSE06": 0.49, "DD-r²SCAN": 0.51, "HISS": 0.52, "r²SCAN": 0.46}, "absorbed_light_that_frees_the_carrier_eV": {"HSE06": 3.96, "DD-r²SCAN": 4.74, "HISS": 4.69}, "doubts_on_the_cross_section": "An attractive centre often captures much faster through its hydrogen-like states.", "direct_multiphonon_cross_section_at_300_K_cm²": {"HSE06": 1.3e-22, "DD-r²SCAN": "under 1e-24", "HISS": "under 1e-24", "r²SCAN": 2.2e-18}, "in_HSE06": {"coupling_eV_per_u½Å": 0.015, "coupling_taken_at": "S_O–v_Ga(-2)", "Sommerfeld_factor_at_300_K": 84.0, "coefficient_at_300_K_cm³_per_s": 7.8e-16, "cross_section_cm²": {"150 K": 1.3e-23, "450 K": 2.1e-21}, "its_activation_energy_near_300_K_eV": 0.15}}, "agreement_between_methods": {"the_level_lies": {"in the gap's upper half": "HSE06, DD-r²SCAN, HISS and r²SCAN"}, "the_lower_barrier_on_the_curves_is": {"the electron's": "HSE06, DD-r²SCAN, HISS and r²SCAN"}, "the_electron's_capture_is": {"inverted": "HSE06, DD-r²SCAN and HISS", "not inverted": "r²SCAN"}, "the_hole's_capture_is": {"inverted": "HSE06, DD-r²SCAN, HISS and r²SCAN"}, "range_of_λ_among_the_hybrids_as_percent_of_its_mean": 5}, "atoms_in_HSE06": {"orbital_that_takes_the_carrier": "By Löwdin's projections at x = 0.5 and one k-point, which can make like atoms differ, it has 73% on S1 (mostly p), and 2% on the half of the atoms that is furthest from the defect.", "bonds_and_near_distances_that_change_most_Å_from_-2_to_-3": ["O4–S1 2.855 → 3.101", "O5–S1 2.826 → 3.071", "O13–Ga6 2.059 → 1.964", "Ga5–O12 2.065 → 1.972", "Ga3–S1 2.308 → 2.228", "Ga4–S1 2.308 → 2.229", "O5–O4 2.933 → 3.006", "O15–Ga3 1.994 → 2.045", "Ga4–O14 1.983 → 2.031"], "shortest_distances_between_a_vacancy's_neighbours_Å": ["O–O 2.74 → 2.73 (3.04 in the perfect crystal)", "O–O 2.88 → 2.87 (2.95 in the perfect crystal)", "O–O 2.90 → 2.87 (2.95 in the perfect crystal)", "O–O 2.89 → 2.90 (2.95 in the perfect crystal)", "O–O 2.92 → 2.91 (2.95 in the perfect crystal)", "O–S 2.83 → 3.07 (2.95 in the perfect crystal)"], "columns": "atom | place at x = 0, in Å from the defect's middle | move to x = 1, in Å | moments at x = 0 and 1, in μB | Bader charges likewise", "about_those_places": "The cell is periodic, and some of these atoms lie nearer to each other, or to the defect's middle, by their images in the next cell than by these places."}, "curves_in_HSE06": {"columns": "x | Q in u½Å | the cell's energy in eV above its own minimum, of S_O–v_Ga(-2) | of S_O–v_Ga(-3). Brackets mark a point that the curve leaves out, as one charge's electrons are changing their state there or before it, and a dash one that wasn't obtained.", "points": ["-1.82 | -4.65 | 2.606 | (5.446)", "-1.35 | -3.44 | 1.406 | 3.834", "-0.89 | -2.28 | 0.606 | 2.504", "-0.44 | -1.12 | 0.145 | 1.455", "0.00 | 0.00 | 0.000 | 0.706", "0.25 | 0.64 | 0.045 | 0.399", "0.50 | 1.27 | 0.180 | 0.178", "0.75 | 1.91 | 0.400 | 0.045", "1.00 | 2.55 | 0.701 | 0.000", "1.44 | 3.68 | 1.413 | 0.143", "1.90 | 4.85 | (2.331) | 0.608", "2.36 | 6.01 | – | 1.411", "2.82 | 7.20 | – | 2.617"]}, "host_crystal": {"primitive_cell_Å": ["0.0000 3.0398 0.0000", "-1.3888 0.0000 5.6410", "6.1283 -1.5199 0.0022"], "supercell_matrix": [[-2, -2, -1], [-4, 1, 0], [1, -1, -2]], "nearest_image_Å": 12.6, "means_over_directions_in_r²SCAN": {"optical_permittivity": 3.78, "static_permittivity": 11.0, "mean_longitudinal_optical_phonon_meV": 80}, "masses_of_one_band_and_valley_in_HSE06": {"electron": {"density_of_states": 0.27, "harmonic_mean": 0.27}, "hole": {"density_of_states": 3.7, "harmonic_mean": 3.6}}}, "notes_on_the_results": {"notes_with_values_in_HSE06_unless_they_name_another_method": ["S_O–v_Ga(-2) is never the lowest charge (a negative U), by at least 0.09 eV: -1 and -3 are equal at 3.05 eV from the valence band's edge, though their lowest states and its own aren't all on one kind of site."]}, "run_times": ["HSE06 relaxation and search for lower electronic states in our DFT code, 3 runs (169 atoms): 25 to 33 s each on one H100.", "HSE06 in our DFT code: both charges' relaxations, the points of both curves, and the searches for lower electronic states (169 atoms): 188 s on one H100.", "HSE06 relaxation of the perfect supercell, and band edges in the primitive cell, in our DFT code (170 atoms): 19 s on one H200.", "HSE06 electron–phonon couplings with the band edges in our DFT code (169 atoms): 169 s on one H100.", "DD-r²SCAN in our DFT code: both charges' relaxations, the points of both curves, and the searches for lower electronic states (169 atoms): 294 s on one H100.", "DD-r²SCAN relaxation of the perfect supercell, and band edges in the primitive cell, in our DFT code (170 atoms): 17 s on one H200.", "HISS in our DFT code: both charges' relaxations, the points of both curves, and the searches for lower electronic states (169 atoms): 349 s on one H100.", "HISS relaxation of the perfect supercell, and band edges in the primitive cell, in our DFT code (170 atoms): 51 s on one H200.", "r²SCAN in our DFT code: both charges' relaxations, the points of both curves, and the searches for lower electronic states (169 atoms): 842 s on 32 vCPUs (AMD EPYC 9755).", "r²SCAN relaxation of the perfect supercell, and band edges in the primitive cell, in our DFT code (170 atoms): 20 s on 32 vCPUs (AMD EPYC)."]}